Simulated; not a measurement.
{"formula": "NiVSe2", "space_group": "P2_1/m", "property": "magnetic ground state among collinear orders", "method": {"name": "r²SCAN", "program": "dft", "known_error": "On metals of V to Ni other than oxides and halides in our tests, it told rightly whether a magnet has a net moment or is an antiferromagnet in 82 of 96, made strong magnets' net moments 14% too large on average, and gave moments to 13 of 22 that have no magnetic order. Its competing phases and elements may have used any of our builds. Put on one zero, their energies agreed within 0.13 meV per atom in nine of ten, but about one magnetic run in fifty ended in another state."}, "notes": ["The moments are spins alone, and a site's is that within a sphere whose radius is about 0.4 of its atom's shortest bond.", "A label such as Se1 counts that element's sites, in the structure's order.", "The polarisation is averaged over about 0.1 eV.", "Moments that are too large can reverse the polarisation's sign, as they do in iron.", "In our tests r²SCAN made most magnetic metals' net moments too large, a few by over half. A weak moment can be several times too large, and even a large one may not be real.", "Without a U, r²SCAN can turn an insulating sulfide or selenide with moments into a metal, as r²SCAN did GaV₄S₈ in our tests, though most such metals had no gap in HSE06 either."], "caution": "Some of these results are doubtful; see the notes after them.", "structure": {"cell": {"a": 6.405, "b": 3.66, "c": 6.587, "beta": 108.13}, "sites": [["Ni", "2e", 0.1057, 0.25, 0.109], ["V", "2e", 0.2938, 0.25, 0.5245], ["Se", "2e", 0.4932, 0.25, 0.2433], ["Se", "2e", 0.9948, 0.25, 0.7169]], "relaxed_in": "r²SCAN", "starting_structure": "a calculated one from the Alexandria database"}, "values": {"magnetic_order": "ferrimagnetic", "kind_of_order_is_decided_in_this_method": true, "net_moment_μB_per_formula_unit": 1.09, "magnetisation_T": 0.17, "site_moments_μB": {"Ni": -0.8, "V": 1.86, "Se1": -0.11, "Se2": -0.12}, "spin_polarisation_at_fermi_level_percent": 80, "list_of_orders": [{"order": "the ground state's order (spins opposed in none of the Ni–Ni pairs at 2.46 Å, all of the Ni–V pairs at 2.62 Å, none of the V–V pairs at 3.31 Å, none at 4.11 Å and all of the Ni–V pairs at 5.42 Å)", "energy_meV_per_magnetic_atom": 0}, {"order": "spins opposed in none of the Ni–Ni pairs at 2.46 Å, all of the Ni–V pairs at 2.62 Å, none of the V–V pairs at 3.31 Å, all at 4.11 Å and all of the Ni–V pairs at 5.42 Å", "energy_meV_per_magnetic_atom": 26}, {"order": "spins opposed in half of the Ni–Ni pairs at 2.46 Å, none of the Ni–V pairs at 2.62 Å, half of the V–V pairs at 3.31 Å, half at 4.11 Å and all of the Ni–V pairs at 5.42 Å (0.6 μB on Ni)", "energy_meV_per_magnetic_atom": 30}, {"order": "spins opposed in all of the Ni–Ni pairs at 2.46 Å, all of the Ni–V pairs at 2.62 Å, none of the V–V pairs at 3.31 Å, none at 4.11 Å and none of the Ni–V pairs at 5.42 Å (0.4 μB on Ni)", "energy_meV_per_magnetic_atom": 39}]}, "ground_state": {"method": "r²SCAN", "program": "dft", "energy_above_hull_meV_per_atom": 70}, "notes_on_the_results": {"notes": ["By their coarse meshes of k-points, the list's energies can be several meV off.", "Spins are parallel out to 2.46 Å, and opposed in all of the Ni–V pairs at 2.62 Å and in none of the V–V pairs at 3.31 Å.", "This is the lowest state found from 27 collinear starts. The list's distances and energies, per Ni or V atom, are from rougher runs with fewer k-points, on the structure relaxed from parallel spins. Some spins of a parallel start turned over by themselves, so there is no relaxed parallel state to compare with. The list leaves out further states, from +34 up."]}}